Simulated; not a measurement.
{"formula": "SrF3", "space_group": "P2_1/m", "property": "relaxed structure and formation energy", "method": {"name": "r²SCAN", "program": "dft", "known_error": "On oxides and halides in our tests, it missed measured formation enthalpies by 0.07 eV per atom and volumes by 1% on average. Its competing phases and elements may have used any of our builds. Put on one zero, their energies agreed within 0.13 meV per atom in nine of ten, but about one magnetic run in fifty ended in another state."}, "notes": ["The hull is built from a list of measured and predicted phases of these elements, in the same method. Most of those were relaxed by a learned potential and then loosely by DFT, which in a few left the potential's cell as it was.", "A label such as F1 counts that element's sites, in the structure's order.", "The formation energy is relative to fcc Sr (ferromagnetic in r²SCAN, unlike the real metal; the moments lower that metal by about 8 meV per Sr atom) and F₂ molecules.", "Its gap is called direct or indirect in the zone of the magnetic cell, which is twice as large as the crystal's primitive cell and folds its bands.", "Where the moments lie on non-metals, the gap in r²SCAN can be far narrower than a hybrid functional's.", "r²SCAN can choose the wrong magnetic order, or give one to a crystal that really has none."], "caution": "Some of these results are doubtful; see the notes after them.", "values": {"formation_energy_eV_per_atom": -3.144, "energy_above_hull_meV_per_atom": 48, "cohesive_energy_eV_per_atom": 4.25, "band_gap_eV": 2.02, "gap_is_direct": false, "least_direct_gap_eV": 2.14, "density_g_per_cm3": 4.3, "volume_Å3_per_atom": 13.96, "magnetic_order": "antiferromagnetic", "kind_of_order_is_decided_in_this_method": true, "net_moment_μB_per_formula_unit": 0.0, "dimensions_of_bonding": 3, "is_polar": false, "nearest_neighbours_Å": {"F–F": 1.93, "Sr–F": 2.44}, "neighbours": {"Sr": "10 F (9 at 2.44 to 2.62 and 1 at 2.98 Å)", "F1": "1 F at 1.93 Å and 3 Sr (1 at 2.60 and 2 at 2.62 Å)", "F2": "1 F at 1.93 Å and 3 Sr (2 at 2.55 and 1 at 2.98 Å)", "F3": "4 Sr (2 at 2.44 and 2 at 2.60 Å)"}, "lowest_mixture_of_other_formulas": [{"formula": "SrF2", "space_group": "Fm-3m", "share_of_atoms": 0.75, "formation_energy_eV_per_atom": -4.24, "structure_is_from": "the Materials Project"}, {"formula": "F2", "space_group": "C2/c", "share_of_atoms": 0.25, "formation_energy_eV_per_atom": -0.048, "structure_is_from": "the Materials Project"}], "energy_above_that_mixture_meV_per_atom": 48}, "structure": {"cell": {"a": 4.307, "b": 4.158, "c": 6.255, "beta": 94.63}, "sites": [["Sr", "2e", 0.2259, 0.25, 0.2834], ["F", "2e", 0.0874, 0.25, 0.8717], ["F", "2e", 0.5362, 0.25, 0.8744], ["F", "2e", 0.747, 0.25, 0.4673]], "relaxed_in": "r²SCAN", "before_relaxation": {"source": "a calculated one from the Materials Project", "space_group": "P2_1/m", "cell": {"a": 4.429, "b": 4.117, "c": 6.21, "beta": 95.45}, "sites": [["Sr", "2e", 0.2257, 0.25, 0.2872], ["F", "2e", 0.0879, 0.25, 0.8748], ["F", "2e", 0.5207, 0.25, 0.8621], ["F", "2e", 0.7491, 0.25, 0.4659]]}}, "notes_on_the_results": {"notes": ["DFT reaches this structure both by itself and after a learned potential has taken the relaxation's first steps. No distortion of lower symmetry was looked for, except any that an order of spins or orbitals brings, so the crystal may be unstable against one.", "Through its 10 F, Sr shares faces with 2 Sr, edges with 8 Sr, and corners with 2 Sr.", "Learned potentials relaxed some other structures of this formula and put them higher, and DFT didn't calculate them, so one may still be lower."]}, "run_times": {"relaxation_and_ground_state": ["The learned potential PET-MAD, first guess at the structure, which DFT may not use (8 atoms): 12 s on 4 vCPUs (Intel Xeon).", "r²SCAN single point, 19 runs: from 5 s (8 atoms, 80 k-points, light settings) to 20 s (8 atoms, 240 k-points, spin-polarised, light settings) on 4 vCPUs (AMD EPYC), summing to 3.1 min.", "r²SCAN single point, 7 runs (spin-polarised): from 7 s (16 atoms, 45 k-points, light settings) to 10 s (16 atoms, 180 k-points) on 16 vCPUs, summing to 57 s.", "r²SCAN relaxation, 8 runs (spin-polarised): from 6 s (8 atoms, 80 k-points, 2 steps) to 36 s (8 atoms, 350 k-points, 18 steps) on 16 vCPUs (AMD EPYC), summing to 2.1 min.", "r²SCAN relaxation (8 atoms, 60 k-points, spin-polarised, 2 steps): 7 s on 4 vCPUs (AMD EPYC).", "r²SCAN single point, 15 runs (spin-polarised, light settings): from 11 s to 58 s (both of those: 16 atoms, 36 k-points) on 4 vCPUs (AMD EPYC), summing to 5.3 min.", "r²SCAN single point, 2 runs (16 atoms, spin-polarised, light settings): 11 s (45 k-points) and 14 s (120 k-points) on 16 vCPUs (AMD EPYC).", "r²SCAN single point with band energies, 2 runs (16 atoms, 180 k-points, spin-polarised): 13 s (bands at 19 k-points) and 18 s (bands at 97 k-points) on 16 vCPUs (AMD EPYC).", "Together these used 99 vCPU-minutes."]}}